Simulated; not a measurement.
{"formula": "Rh2ZnSn2", "space_group": "P4/mbm", "property": "optical response and colour of a metal", "method": {"name": "r²SCAN", "program": "dft", "known_error": "In our tests on 21 metals, its reflectance near 633 nm missed the measured one by 4 percentage points in the median, but by 19 to 28 in copper, TiN and AuAl₂, and in an earlier test by 38 in VN."}, "notes": ["The spectrum is that of independent particles, without local fields or spin–orbit coupling. The free electrons' damping isn't calculated, but taken as 0.1 eV. The transitions between bands are smeared by 0.1 eV, and their lifetimes, which would smooth peaks and dips, are left out.", "A reflectance is a flat surface's at normal incidence, and the colour is that of its mirror reflection in daylight. They and ε are means over polarisations. The film is free-standing and has that mean ε, and the sunlight is AM1.5G. The sphere is far smaller than the wavelength, and a value for a range is a mean over photon energy.", "The lowest plasmon is taken as the first energy at which ε₁ rises through zero with an ε₂ under 2, or under 5 if that zero is sharp. The strongest peak of energy loss can lie far higher. Over 8 eV ε₁ often grazes zero, so the plasmon can be many eV wide, and another zero could have counted. Its energy hasn't been tested against measurement."], "values": {"unscreened_plasma_energy_of_free_electrons_eV": 3.9, "least_unscreened_plasma_energy_over_polarisations_eV": 3.48, "polarisation_of_plasmon_and_onset": "along c", "lowest_plasmon_eV": 15.31, "interband_onset_eV": null, "reflectance_percent": {"450 nm": 39, "550 nm": 51, "633 nm": 54, "650 nm": 55}, "permittivity_at_633_nm": {"ε1": -0.37, "ε2": 18}, "interband_ε2": {"0.5 eV": 73, "0.75 eV": 33, "1 eV": 18, "1.25 eV": 21, "1.5 eV": 20, "2 eV": 17, "3 eV": 11, "5 eV": 17}, "plasmonic_quality_−ε1/ε2_at_633_nm": 0.02, "colour_CIELAB": {"L*": 76, "a*": 1, "b*": 11, "C*": 11}, "sunlight_absorbed_by_an_opaque_piece_percent": 47, "daylight_through_a_10_nm_film_percent": 30, "width_of_hyperbolic_range_eV": 0.0, "absorption_of_a_small_sphere_in_water_um2_per_um3": {"400 to 700 nm": 17, "700 to 1350 nm": 5.9}, "mean_interband_ε2_from_800_to_2500_nm": 29}, "structure": {"cell": {"a": 6.982, "c": 3.574}, "sites": [["Rh", "4g", 0.1494, 0.6494, 0], ["Zn", "2a", 0, 0, 0], ["Sn", "4h", 0.3472, 0.8472, 0.5]], "relaxed_in": "r²SCAN", "starting_structure": "a calculated one from the Alexandria database"}, "ground_state": {"method": "r²SCAN", "program": "dft", "energy_above_hull_meV_per_atom": 112, "magnetic_order": "none"}, "notes_on_the_results": {"notes": ["The free electrons' plasma energy is 3.90 eV (3.5 across c and 4.6 along c). The plasmon is given for light polarised along c, where the crystal conducts best. That polarisation's ε₁ first rises through zero at 2.43 eV, but with an ε₂ of 7.9 that is too damped to count as a plasmon. The lowest zero that is sharp, or has little loss, is the plasmon at 15.31 eV.", "Up to 8 eV, the mean ε₂ of the transitions between bands has local peaks of 74 at 0.5 eV and 17 at 5.0 eV. For light polarised along c, the ε₂ of the transitions between bands is already over 1 at 0.3 eV, the lowest energy that is looked at, so no onset is given. A clear window, in which it stays under 1 just above the plasmon, is looked for only where the plasmon lies under 5 eV.", "At 633 nm, by axis, ε is 2.6 + 20i across c and −6.3 + 14i along c. Depending on the polarisation, it reflects 52% across c and 59% along c, a contrast of 7 points.", "The absorption of a small sphere of it in water has no strong, clear peak between 0.5 and 5 eV. The sphere's plasmon needs ε₁ near −3.5 and a small ε₂.", "From 1.08 eV to 2.27 eV, ε₁ is negative for one polarisation and positive for another, and that is the widest of several such stretches. But to count as hyperbolic it has to be larger in size than ε₂ in both, and no such range is 0.05 eV wide. Within that stretch it comes nearest at 1.70 eV, where ε is 9.2 + 23i across c and −7.5 + 19i along c."]}, "run_times": {"this_property": ["r²SCAN single point with independent-particle optics (10 atoms, 350 k-points, 175-point k-mesh for the optics, 148 bands, k·p interpolation between the k-points): 81 s on 4 vCPUs (Intel Xeon)."]}}